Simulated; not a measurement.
{"material": "HfZn₂ on ZnO(000-1)", "family": "contacts to zinc oxide and gallium oxide", "design": {"semiconductor": "ZnO", "face": "(000-1)", "contact": "HfZn2"}, "name": "HfZn₂ on ZnO(000-1)", "semiconductor": "ZnO", "semiconductor_face": "(000-1)", "contact": "HfZn2", "contact_structure": "relaxed from COD 7221109", "contact_space_group": "Fd-3m", "spin": "none, so any magnetic order is left out", "terminating_element": null, "segregated_element": null, "method": "Periodic cells of alternating semiconductor and contact, each with two interfaces and its own orientation of the contact, which takes the strain. The learned potential PET-MAD chose each cell's endings and arrangement. Our DFT code then relaxed all but the semiconductor's middle in r²SCAN (PAW, 480 eV). A barrier joins r²SCAN's Fermi level to the bulk's HSE06 band edges through the electrostatic potential in that middle, with spin–orbit coupling in the valence edge. It is the named face's, and the interface energy is the mean of that face's and the opposite one's. The interface energy is against the bulk semiconductor and the strained contact, whose strain energy is the learned potential's, at the chemical potentials given, which are in the middle of any range that is left free, and against the pure element for any added atoms. That with no reservoir has each cell at the potentials that favour it least, of those that the two crystals allow. A relaxation has settled once its forces are under 0.12 eV/Å and the next step promises under 0.03 eV, or once they are under 0.35 eV/Å and two steps have gained under 0.03 eV.", "check_against_measurements": {"summary": "This method failed its comparison with measurements on such contacts. Against published electron barriers of 28 contacts on ZnO and β-Ga₂O₃, it was 0.57 eV off (root mean square), and 0.28 eV too low on average. The difference between two contacts was 0.75 eV off, which is worse than the 0.25 eV of predicting none, as it makes barriers vary with the metal far more than measured ones do. Compounds and interface energies are unchecked. That comparison came before the search was made to favour stoichiometric faces, and a rerun of most of its cases was still worse than predicting none. The calculated gaps of ZnO and β-Ga₂O₃ are only 2.50 and 4.19 eV, against a measured 3.35 (as quoted in Allen's thesis, University of Canterbury, 2008) and 4.88 (as quoted by Mock et al., Physical Review B 96, 245205, 2017), so hole barriers are probably too low. So these values are this method's, and aren't known to be a real contact's.", "properties": {}}, "notes": ["on this polar face the barrier is rough, as the potential's slope in the semiconductor's middle is followed in a straight line to the face", "every interface is clean and at 0 K; the search lets the outer 3 to 4 Å of each crystal mix, which for a reactive metal can take up most or all of the contact, as that may be only 11 Å thick", "the search is short and can miss the lowest arrangement, and the barriers have no image lowering or band bending", "the k-mesh is shifted to leave out the zone's centre, so states at a band's very edge aren't sampled; a negative barrier means that the Fermi level lies in the band, and its size is rough", "VASP supplied the band edges' small steps from the k-mesh to the true extrema, and the spin–orbit shift", "in choosing the cells, any more or less O than a stoichiometric face has was priced at whichever end of the semiconductor's range of chemical potentials favours it least", "the search could add or remove outer atoms, so the element that meets the contact needn't be the one that usually ends this face"], "caution": "Some of these results are doubtful; see the notes after them.", "electron_barrier_eV": 0.07, "hole_barrier_eV": 2.43, "hse06_band_gap_eV": 2.5, "interface_energy_J_per_m2": -1.74, "interface_energy_with_no_reservoir_J_per_m2": -1.38, "values_are": "means over the cells", "cells_without_a_result": 0, "barrier_standard_error_eV": 0.27, "barrier_standard_error_is": "from the 0.27 eV by which such a contact's cells usually scatter", "chemical_potentials_against_the_elements_eV": {"Zn": -0.19, "O": -3.08, "Hf": -0.38}, "cells": [{"contact_face": "(111)", "contact_strains_percent": [-3.9, -3.9], "area_angstrom2": 63.6, "formula": "Hf22O63Zn92", "electron_barrier_eV": 0.07, "hole_barrier_eV": 2.43, "interface_energy_J_per_m2": -1.74, "rough_electron_barrier_at_the_opposite_face_eV": -0.44, "depth_of_the_deepest_atom_whose_bonding_differs_from_the_bulks_angstrom": 5.5, "k_mesh": [4, 4, 1], "largest_force_eV_per_angstrom": 0.102, "relaxation_settled": true, "thickest_mixed_layer_angstrom": 1.9, "contact_atoms": 58, "contact_atoms_over_3.6_angstrom_from_the_semiconductors": 31, "structure_from_the_learned_potential": {"lattice_angstrom": [[6.478, 5.61, 0.0], [-8.097, 2.805, 0.0], [1.316, -1.633, 37.717]], "species": ["Zn", "Zn", "Zn", "Zn", "Zn", "Zn", "Zn", "Zn", "Zn", "Zn", "Hf", "Hf", "Zn", "Zn", "Hf", "Hf", "O", "O", "O", "O", "O", "O", "O", "Hf", "Hf", "Hf", "Hf", "O", "O", "O", "O", "O", "O", "O", "Zn", "Zn", "Zn", "Zn", "Zn", "Zn", "Zn", "Zn", "Zn", "Zn", "Zn", "Zn", "Zn", "Zn", "O", "O", "O", "O", "O", "O", "O", "Zn", "Zn", "Zn", "Zn", "Zn", "Zn", "Zn", "O", "O", "O", "O", "O", "O", "O", "Zn", "Zn", "Zn", "Zn", "Zn", "Zn", "Zn", "O", "O", "O", "O", "O", "O", "O", "Zn", "Zn", "Zn", "Zn", "Zn", "Zn", "Zn", "O", "O", "O", "O", "O", "O", "O", "Zn", "Zn", "Zn", "Zn", "Zn", "Zn", "Zn", "O", "O", "O", "O", "O", "O", "O", "Zn", "Zn", "Zn", "Zn", "Zn", "Zn", "Zn", "O", "O", "O", "O", "O", "O", "O", "Zn", "Zn", "Zn", "Zn", "Zn", "Zn", "O", "O", "O", "O", "O", "O", "O", "Hf", "Hf", "Zn", "Zn", "Zn", "Zn", "Zn", "Zn", "Zn", "Zn", "Zn", "Zn", "Hf", "Hf", "Hf", "Zn", "Zn", "Zn", "Hf", "Hf", "Hf", "Zn", "Zn", "Zn", "Zn", "Zn", "Zn", "Zn", "Zn", "Zn", "Hf", "Hf", "Hf", "Zn", "Zn", "Zn", "Hf", "Hf", "Hf"], "cartesian_positions_angstrom": [[4.886, 3.902, -15.594], [3.226, 5.869, -15.376], [-0.726, 7.236, -15.335], [-4.788, 2.162, -15.264], [2.424, 3.476, -15.383], [-2.383, 2.543, -15.313], [-1.52, 4.885, -15.264], [0.056, 3.018, -15.239], [1.674, 1.184, -15.279], [-0.917, 0.508, -14.195], [0.895, 5.483, -13.508], [-3.942, 4.446, -13.586], [-2.104, 6.546, -13.371], [3.489, 4.357, -13.294], [-1.005, 2.738, -12.47], [1.326, 0.098, -12.457], [-2.641, 3.868, -12.141], [1.113, 6.939, -12.038], [0.242, 4.362, -11.83], [-5.107, 4.01, -11.852], [0.528, 1.782, -11.488], [-2.317, 1.504, -11.354], [-1.256, 7.465, -10.899], [-3.814, 2.725, -10.72], [2.114, 3.098, -10.936], [4.88, 5.189, -10.876], [0.2, 5.943, -10.229], [4.055, 3.484, -10.338], [1.66, 4.634, -9.631], [-5.244, 1.87, -9.457], [-3.063, 3.664, -9.235], [-0.942, 5.529, -8.695], [2.292, 1.959, -9.214], [4.643, 5.847, -9.043], [-6.558, 3.091, -8.503], [-3.914, 5.321, -8.492], [-1.47, 3.697, -8.122], [2.971, 5.49, -8.015], [-2.052, 6.945, -7.724], [-0.712, 1.33, -7.802], [1.35, 3.297, -7.921], [-4.832, 2.845, -5.243], [-3.3, 5.656, -5.825], [-1.606, 2.772, -5.703], [-0.01, 5.58, -5.254], [-0.016, 0.018, -5.612], [1.647, 2.844, -5.617], [3.231, 5.582, -5.652], [-6.495, 3.752, -4.947], [3.269, 3.73, -4.907], [-3.2, 3.789, -4.997], [-1.635, 6.546, -4.95], [-1.637, 0.938, -4.917], [-0.022, 3.711, -4.901], [1.608, 6.563, -4.927], [-6.478, 3.74, -2.929], [3.239, 3.74, -2.929], [-3.239, 3.74, -2.929], [-1.619, 6.545, -2.929], [-1.619, 0.935, -2.929], [0.0, 3.74, -2.929], [1.619, 6.545, -2.929], [-4.858, 2.805, -2.296], [-3.239, 5.61, -2.296], [-1.619, 2.805, -2.296], [0.0, 5.61, -2.296], [0.0, 0.0, -2.296], [1.619, 2.805, -2.296], [3.239, 5.61, -2.296], [-4.858, 2.805, -0.316], [-3.239, 5.61, -0.316], [-1.619, 2.805, -0.316], [0.0, 5.61, -0.316], [0.0, 0.0, -0.316], [1.619, 2.805, -0.316], [3.239, 5.61, -0.316], [-6.478, 3.74, 0.316], [3.239, 3.74, 0.316], [-3.239, 3.74, 0.316], [-1.619, 6.545, 0.316], [-1.619, 0.935, 0.316], [0.0, 3.74, 0.316], [1.619, 6.545, 0.316], [-6.478, 3.74, 2.296], [3.239, 3.74, 2.296], [-3.239, 3.74, 2.296], [-1.619, 6.545, 2.296], [-1.619, 0.935, 2.296], [0.0, 3.74, 2.296], [1.619, 6.545, 2.296], [-4.858, 2.805, 2.929], [-3.239, 5.61, 2.929], [-1.619, 2.805, 2.929], [0.0, 5.61, 2.929], [0.0, 0.0, 2.929], [1.619, 2.805, 2.929], [3.239, 5.61, 2.929], [-4.864, 2.784, 4.897], [-3.24, 5.605, 4.906], [-1.631, 2.807, 4.9], [0.015, 5.609, 4.897], [-0.002, -0.016, 4.899], [1.628, 2.805, 4.9], [3.225, 5.618, 4.896], [-6.479, 3.736, 5.533], [3.236, 3.756, 5.529], [-3.257, 3.724, 5.53], [-1.602, 6.532, 5.53], [-1.621, 0.931, 5.531], [-0.001, 3.736, 5.532], [1.618, 6.541, 5.601], [-1.632, 0.918, 7.479], [-0.005, 3.744, 7.48], [-6.465, 3.727, 7.481], [-1.637, 6.442, 7.501], [3.328, 3.765, 7.5], [-3.315, 3.793, 7.502], [1.618, 6.536, 7.575], [-3.24, 5.602, 8.097], [1.64, 2.82, 8.085], [-1.612, 8.378, 8.084], [-1.652, 2.805, 8.084], [0.01, 5.572, 8.245], [-4.891, 2.802, 8.247], [3.258, 5.627, 8.245], [-1.825, 2.951, 9.963], [-1.657, 8.146, 9.961], [1.866, 2.887, 9.964], [3.32, 5.661, 10.206], [0.016, 5.494, 10.206], [-4.953, 2.826, 10.209], [3.367, 3.765, 10.795], [-3.332, 3.818, 10.794], [-1.456, 1.028, 10.772], [-1.648, 6.409, 10.794], [0.011, 3.533, 10.769], [1.62, 6.529, 10.755], [-6.65, 3.815, 10.769], [-3.236, 5.598, 11.636], [0.003, 1.858, 11.933], [1.627, 6.53, 12.696], [-0.804, 6.044, 13.79], [-4.052, 3.27, 13.792], [2.442, 2.313, 13.805], [3.27, 4.662, 13.794], [-1.602, 3.728, 13.802], [5.67, 5.128, 13.807], [-6.472, 2.794, 13.821], [-2.411, 1.39, 13.821], [0.819, 4.183, 13.828], [-3.226, 5.59, 15.192], [0.014, 1.85, 15.228], [1.633, 6.527, 15.341], [2.179, 3.717, 15.944], [-2.685, 2.799, 15.942], [-1.075, 7.459, 15.941], [-5.386, 3.73, 16.528], [4.338, 5.591, 16.523], [-0.532, 4.654, 16.523], [1.907, 5.13, 18.093], [-2.958, 4.19, 18.074], [0.285, 0.455, 18.088], [1.097, 2.788, 18.104], [-3.763, 1.857, 18.092], [-2.146, 6.525, 18.069], [3.521, 3.255, 18.068], [-1.328, 2.321, 18.092], [0.288, 6.998, 18.092], [-5.392, 3.722, 19.713], [4.338, 5.594, 19.671], [-0.515, 4.653, 19.666], [1.644, 6.544, 20.263], [-3.272, 5.604, 20.185], [0.031, 1.854, 20.274], [2.165, 3.756, 20.818], [-2.661, 2.761, 20.783], [-1.071, 7.457, 20.724]]}, "structure_relaxed_in_r2scan": {"lattice_angstrom": [[6.478, 5.61, 0.0], [-8.097, 2.805, 0.0], [1.269, -1.606, 37.748]], "species": ["Zn", "Zn", "Zn", "Zn", "Zn", "Zn", "Zn", "Zn", "Zn", "Zn", "Hf", "Hf", "Zn", "Zn", "Hf", "Hf", "O", "O", "O", "O", "O", "O", "O", "Hf", "Hf", "Hf", "Hf", "O", "O", "O", "O", "O", "O", "O", "Zn", "Zn", "Zn", "Zn", "Zn", "Zn", "Zn", "Zn", "Zn", "Zn", "Zn", "Zn", "Zn", "Zn", "O", "O", "O", "O", "O", "O", "O", "Zn", "Zn", "Zn", "Zn", "Zn", "Zn", "Zn", "O", "O", "O", "O", "O", "O", "O", "Zn", "Zn", "Zn", "Zn", "Zn", "Zn", "Zn", "O", "O", "O", "O", "O", "O", "O", "Zn", "Zn", "Zn", "Zn", "Zn", "Zn", "Zn", "O", "O", "O", "O", "O", "O", "O", "Zn", "Zn", "Zn", "Zn", "Zn", "Zn", "Zn", "O", "O", "O", "O", "O", "O", "O", "Zn", "Zn", "Zn", "Zn", "Zn", "Zn", "Zn", "O", "O", "O", "O", "O", "O", "O", "Zn", "Zn", "Zn", "Zn", "Zn", "Zn", "O", "O", "O", "O", "O", "O", "O", "Hf", "Hf", "Zn", "Zn", "Zn", "Zn", "Zn", "Zn", "Zn", "Zn", "Zn", "Zn", "Hf", "Hf", "Hf", "Zn", "Zn", "Zn", "Hf", "Hf", "Hf", "Zn", "Zn", "Zn", "Zn", "Zn", "Zn", "Zn", "Zn", "Zn", "Hf", "Hf", "Hf", "Zn", "Zn", "Zn", "Hf", "Hf", "Hf"], "cartesian_positions_angstrom": [[4.928, 3.898, -15.545], [3.284, 5.858, -15.343], [-0.686, 7.217, -15.252], [-4.745, 2.135, -15.269], [2.474, 3.446, -15.342], [-2.351, 2.53, -15.238], [-1.486, 4.872, -15.263], [0.103, 3.01, -15.21], [1.696, 1.16, -15.252], [-0.888, 0.513, -14.156], [0.952, 5.477, -13.47], [-3.91, 4.447, -13.595], [-2.08, 6.486, -13.308], [3.503, 4.379, -13.271], [-1.016, 2.684, -12.422], [1.338, 0.101, -12.455], [-2.63, 3.852, -12.106], [1.138, 6.962, -12.015], [0.246, 4.349, -11.831], [-5.107, 4.043, -11.896], [0.534, 1.758, -11.447], [-2.308, 1.521, -11.197], [-1.302, 7.36, -11.034], [-3.832, 2.77, -10.706], [2.108, 3.118, -10.965], [4.868, 5.177, -10.908], [0.197, 5.951, -10.23], [4.039, 3.486, -10.359], [1.664, 4.663, -9.628], [-5.333, 1.932, -9.459], [-3.08, 3.658, -9.187], [-0.984, 5.585, -8.7], [2.334, 1.952, -9.273], [4.795, 5.631, -8.967], [-6.617, 3.153, -8.527], [-3.954, 5.307, -8.482], [-1.412, 3.71, -8.189], [2.936, 5.364, -8.053], [-2.19, 6.987, -7.808], [-0.72, 1.413, -7.893], [1.288, 3.119, -7.949], [-4.826, 2.85, -5.227], [-3.298, 5.676, -5.816], [-1.618, 2.744, -5.702], [-0.016, 5.572, -5.246], [-0.012, 0.014, -5.619], [1.669, 2.853, -5.612], [3.219, 5.596, -5.693], [-6.492, 3.744, -4.925], [3.27, 3.75, -4.883], [-3.194, 3.799, -4.997], [-1.634, 6.539, -4.938], [-1.647, 0.917, -4.912], [-0.026, 3.704, -4.903], [1.594, 6.566, -4.919], [-6.478, 3.74, -2.929], [3.239, 3.74, -2.929], [-3.239, 3.74, -2.929], [-1.619, 6.545, -2.929], [-1.619, 0.935, -2.929], [0.0, 3.74, -2.929], [1.619, 6.545, -2.929], [-4.858, 2.805, -2.296], [-3.239, 5.61, -2.296], [-1.619, 2.805, -2.296], [0.0, 5.61, -2.296], [0.0, 0.0, -2.296], [1.619, 2.805, -2.296], [3.239, 5.61, -2.296], [-4.858, 2.805, -0.316], [-3.239, 5.61, -0.316], [-1.619, 2.805, -0.316], [0.0, 5.61, -0.316], [0.0, 0.0, -0.316], [1.619, 2.805, -0.316], [3.239, 5.61, -0.316], [-6.478, 3.74, 0.316], [3.239, 3.74, 0.316], [-3.239, 3.74, 0.316], [-1.619, 6.545, 0.316], [-1.619, 0.935, 0.316], [0.0, 3.74, 0.316], [1.619, 6.545, 0.316], [-6.478, 3.74, 2.296], [3.239, 3.74, 2.296], [-3.239, 3.74, 2.296], [-1.619, 6.545, 2.296], [-1.619, 0.935, 2.296], [0.0, 3.74, 2.296], [1.619, 6.545, 2.296], [-4.858, 2.805, 2.929], [-3.239, 5.61, 2.929], [-1.619, 2.805, 2.929], [0.0, 5.61, 2.929], [0.0, 0.0, 2.929], [1.619, 2.805, 2.929], [3.239, 5.61, 2.929], [-4.864, 2.785, 4.899], [-3.237, 5.606, 4.918], [-1.628, 2.806, 4.902], [0.02, 5.608, 4.899], [0.002, -0.015, 4.901], [1.63, 2.807, 4.902], [3.229, 5.621, 4.899], [-6.477, 3.738, 5.531], [3.235, 3.76, 5.519], [-3.255, 3.72, 5.521], [-1.596, 6.534, 5.52], [-1.616, 0.93, 5.531], [-0.001, 3.736, 5.531], [1.621, 6.541, 5.6], [-1.623, 0.918, 7.486], [-0.004, 3.744, 7.486], [-6.464, 3.731, 7.486], [-1.621, 6.448, 7.503], [3.322, 3.774, 7.502], [-3.312, 3.782, 7.505], [1.623, 6.538, 7.582], [-3.236, 5.604, 8.04], [1.643, 2.821, 8.085], [-1.608, 8.378, 8.092], [-1.647, 2.803, 8.09], [0.017, 5.57, 8.237], [-4.893, 2.802, 8.237], [3.264, 5.632, 8.237], [-1.814, 2.95, 9.975], [-1.647, 8.152, 9.976], [1.859, 2.891, 9.97], [3.33, 5.664, 10.213], [0.021, 5.491, 10.213], [-4.954, 2.835, 10.215], [3.382, 3.769, 10.759], [-3.338, 3.827, 10.759], [-1.452, 1.034, 10.77], [-1.643, 6.396, 10.77], [0.021, 3.533, 10.757], [1.626, 6.534, 10.731], [-6.65, 3.817, 10.758], [-3.233, 5.599, 11.626], [0.007, 1.86, 11.946], [1.629, 6.524, 12.687], [-0.793, 6.059, 13.779], [-4.039, 3.263, 13.753], [2.432, 2.305, 13.814], [3.254, 4.654, 13.757], [-1.597, 3.726, 13.794], [5.667, 5.135, 13.787], [-6.469, 2.799, 13.803], [-2.418, 1.382, 13.843], [0.812, 4.188, 13.809], [-3.223, 5.6, 15.087], [0.011, 1.852, 15.213], [1.616, 6.536, 15.351], [2.171, 3.729, 15.936], [-2.696, 2.798, 15.944], [-1.079, 7.465, 15.931], [-5.381, 3.764, 16.538], [4.342, 5.578, 16.512], [-0.563, 4.65, 16.526], [1.895, 5.128, 18.114], [-2.964, 4.186, 18.116], [0.289, 0.458, 18.111], [1.083, 2.8, 18.109], [-3.772, 1.858, 18.101], [-2.145, 6.529, 18.098], [3.517, 3.264, 18.083], [-1.339, 2.315, 18.116], [0.287, 7.003, 18.091], [-5.398, 3.745, 19.747], [4.335, 5.566, 19.686], [-0.514, 4.638, 19.719], [1.634, 6.556, 20.303], [-3.28, 5.605, 20.23], [0.018, 1.848, 20.321], [2.182, 3.8, 20.926], [-2.676, 2.77, 20.832], [-1.062, 7.466, 20.761]]}}], "notes_on_the_results": {"notes": ["at electron barriers under 0.37 eV the Fermi level is inside r²SCAN's own conduction band, whose electrons may hold the barrier up", "in its cell the two crystals have mixed, so the interface isn't abrupt: the barrier there is that of the mixed layer found, and not of the contact's own crystal and face, and the interface energy includes the heat of that reaction, as far as this thin cell and short search let it go", "the search could add or remove atoms at the chemical potentials given, as if from a reservoir, and the interface energy includes what that gained; had the two crystals been their only source, with pure elements left over, the same cells would give −1.38 J/m², or less if those elements reacted in turn"]}, "run_times": ["structure search with the learned potential PET-MAD (177 atoms): 965 s on 16 vCPUs (AMD EPYC).", "r²SCAN relaxation in our DFT code (177 atoms): 385 s on 16 vCPUs (AMD EPYC).", "r²SCAN single point in our DFT code (177 atoms): 1,650 s on 16 vCPUs (AMD EPYC)."]}